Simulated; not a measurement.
{"material": "amorphous C₆₃Si₁₈N₁₄H₅ at 2.781 g/cm³", "family": "covalent amorphous films", "design": {"base": "C", "second": "H", "second_percent": 5, "third": "Si", "third_percent": 18, "fourth": "N", "fourth_percent": 14, "packing": 91}, "nominal_atomic_percent": {"C": 63.0, "H": 5.0, "N": 14.0, "Si": 18.0}, "method": "One cell of this glass, which learned potentials quenched from the melt and DFT then relaxed. One cell's values scatter about the glass's. Springs hindered gas molecules from forming while it was hot, and where there is Si they also hinder any O from bonding to C or H. The density is an input. So fast a quench leaves far more dangling bonds than a real film has, and the composition may really crystallise or unmix. VASP then calculated the cells in r²SCAN+rVV10 at one k-point, without spin. A cell counts as relaxed if no force is over 0.15 eV/Å. A learned potential proposes how the ions follow a strain or a field, and directions in which it slides are pinned. That can leave one cell's modulus a fifth too high. The moduli are Voigt's averages, an upper bound. Neighbours are counted within 0.4 Å of the sum of their covalent radii but not across four-membered rings, and their means are over the atoms other than hydrogen. The mean bond length averages each kind of bond's median, and leaves out bonds to hydrogen. The formation energy is from the elements' crystals and molecules, whose runs had their own cutoff and k-meshes, with no correction. The electrons' responses are plain r²SCAN's. The spectrum is of independent electrons on a finer mesh, with the empty bands raised by HSE06's shift. The index is at 633 nm, from ε∞ in a finite field, with that spectrum's dispersion. A defect's absorption can pull a cell's index below √ε∞.", "check_against_measurements": {"summary": "Against measurements on deposited films, at their measured densities, this method's mean error, and its root-mean-square error in a change, were: Young's modulus 15% high and 31% (9 cases, and 4 with no value); index 31% high and 76% (10 cases, and 7 with no value); dielectric constant κ 4% low and 23% (13 cases, and 1 with no value). Over amorphous materials of all sorts, they were 1% high and 2% for 50 bond lengths, and 1% high and 13% for 53 coordination numbers. The index did no better than predicting no change. No formation energy or thermal conductivity was compared.", "properties": {"Young's modulus": {"bar": "missed, with an error in a change of 31%, against a bar of 22% and 143% for predicting no change", "least_change_taken_as_resolved": "37%"}, "dielectric constant κ": {"bar": "missed, with an error in a change of 23%, against a bar of 15% and 40% for predicting no change", "least_change_taken_as_resolved": "27%"}, "mean bond length": {"bar": "missed, with an error in a change of 2.7% among films, against a bar of 2% and 22% for predicting no change", "least_change_taken_as_resolved": "4%"}, "mean coordination number": {"bar": "missed, with an error in a change of 13% (15% among films), against a bar of 10% and 69% for predicting no change", "least_change_taken_as_resolved": "17%"}}, "failed": {"refractive index": "an error in a change of 76%, against a bar of 3.5% and 18% for predicting no change"}}, "caution": "Some of these results are doubtful; see the notes after them.", "atoms_in_the_cell": {"C": 67, "H": 5, "N": 15, "Si": 19}, "density_g_per_cm3": 2.781, "youngs_modulus_gpa": 288.036, "mean_coordination": 3.416, "mean_bond_length_angstrom": 1.617, "formation_energy_ev_per_atom": 0.238, "pressure_gpa": 6.881, "bulk_modulus_gpa": 219.203, "shear_modulus_gpa": 112.427, "hse06_gap_between_levels_at_gamma_ev": 0.598, "failures": ["It gave no response to a field. Its ε∞ was very uneven or far too large, as a level in the gap can make it, and is left out."], "structure_from_the_learned_potential": {"cubic_cell_side_angstrom": 9.753, "positions_angstrom": {"C": [[3.038, 2.311, 8.678], [9.554, 4.625, 4.237], [3.407, 4.119, 3.016], [8.855, 7.242, 2.375], [8.829, 1.541, 5.049], [0.57, 1.647, 2.673], [0.433, 6.147, 7.391], [8.234, 2.191, 3.839], [0.716, 9.063, 3.803], [6.666, 0.941, 6.062], [7.24, 4.445, 2.015], [0.347, 1.668, 5.67], [1.629, 7.326, 5.784], [2.547, 2.969, 5.128], [2.768, 9.155, 7.392], [0.334, 7.726, 5.733], [4.602, 1.623, 4.542], [2.099, 8.739, 3.885], [2.509, 4.896, 8.614], [1.882, 1.869, 1.953], [0.819, 3.219, 9.324], [0.706, 1.872, 8.807], [6.575, 3.77, 3.039], [8.434, 9.679, 3.03], [9.596, 4.083, 2.867], [7.576, 1.102, 2.671], [3.02, 1.106, 2.729], [7.932, 1.526, 1.278], [8.541, 5.868, 5.938], [0.525, 0.585, 6.581], [8.557, 8.599, 1.94], [3.064, 4.179, 4.447], [8.072, 0.417, 5.614], [2.751, 9.728, 3.293], [8.731, 6.145, 1.559], [2.499, 7.545, 4.646], [2.36, 7.856, 7.998], [8.431, 8.999, 0.625], [2.416, 3.575, 9.287], [9.215, 7.049, 6.703], [5.655, 0.76, 5.018], [8.57, 4.808, 2.048], [8.24, 0.637, 0.296], [0.386, 4.112, 5.352], [9.434, 8.237, 4.515], [1.86, 6.681, 7.132], [4.133, 9.736, 7.575], [7.225, 3.276, 4.191], [2.819, 5.501, 7.441], [2.378, 7.68, 9.353], [3.294, 6.53, 4.192], [1.785, 0.415, 7.322], [8.085, 9.027, 4.428], [0.129, 0.348, 3.146], [5.182, 5.735, 6.844], [3.668, 2.101, 5.428], [8.896, 0.112, 6.916], [9.636, 4.864, 6.537], [1.21, 2.857, 5.394], [3.453, 5.342, 5.063], [4.447, 1.559, 3.053], [9.441, 2.624, 3.01], [1.901, 1.449, 8.322], [3.13, 8.538, 0.576], [3.904, 5.432, 6.481], [8.938, 5.869, 4.501], [9.08, 7.012, 3.747]], "H": [[2.477, 9.05, 1.263], [0.802, 4.37, 2.455], [1.795, 1.341, 1.0], [7.767, 2.559, 1.008], [0.325, 3.403, 0.547]], "N": [[6.203, 6.463, 4.273], [5.071, 3.56, 0.808], [6.854, 5.716, 9.194], [5.398, 7.929, 9.418], [1.974, 5.486, 1.5], [6.819, 3.709, 5.418], [4.813, 6.083, 1.505], [5.706, 8.617, 2.416], [0.004, 5.762, 8.79], [5.259, 0.856, 0.481], [8.531, 8.103, 9.316], [5.434, 2.644, 7.834], [6.682, 7.958, 7.229], [5.319, 9.098, 4.977], [8.115, 2.846, 7.968]], "Si": [[5.747, 0.57, 2.186], [5.994, 5.03, 0.803], [4.022, 1.857, 7.186], [4.477, 9.37, 9.334], [8.789, 1.304, 8.405], [8.364, 6.437, 9.628], [4.904, 3.261, 2.55], [8.302, 8.313, 7.616], [4.857, 2.33, 9.437], [1.634, 6.055, 9.709], [5.854, 6.783, 8.23], [6.341, 8.073, 4.015], [3.419, 5.822, 2.463], [4.81, 7.727, 1.256], [5.652, 9.181, 6.648], [9.374, 4.014, 8.13], [6.814, 2.636, 6.842], [6.599, 5.552, 5.581], [2.383, 3.686, 1.497]]}}, "structure_relaxed_by_dft": {"cubic_cell_side_angstrom": 9.753, "positions_angstrom": {"C": [[3.034, 2.316, 8.661], [9.573, 4.631, 4.226], [3.362, 4.095, 3.027], [8.94, 7.237, 2.355], [8.855, 1.515, 5.019], [0.597, 1.65, 2.643], [0.422, 6.159, 7.388], [8.268, 2.178, 3.796], [0.742, 9.139, 3.875], [6.67, 0.951, 6.059], [7.264, 4.42, 2.023], [0.324, 1.705, 5.696], [1.617, 7.363, 5.8], [2.545, 2.97, 5.151], [2.758, 9.151, 7.426], [0.317, 7.751, 5.747], [4.574, 1.598, 4.555], [2.114, 8.768, 3.925], [2.51, 4.904, 8.607], [1.902, 1.804, 1.879], [0.826, 3.209, 9.281], [0.716, 1.833, 8.794], [6.574, 3.742, 3.054], [8.456, 9.675, 3.016], [9.623, 4.092, 2.863], [7.629, 1.125, 2.657], [3.017, 1.093, 2.686], [7.946, 1.53, 1.259], [8.564, 5.873, 5.93], [0.488, 0.587, 6.608], [8.603, 8.594, 1.926], [3.042, 4.17, 4.465], [8.056, 0.424, 5.615], [2.856, 9.655, 3.239], [8.753, 6.143, 1.547], [2.482, 7.552, 4.647], [2.337, 7.859, 8.029], [8.427, 8.986, 0.626], [2.394, 3.568, 9.256], [9.209, 7.056, 6.71], [5.719, 0.794, 4.892], [8.589, 4.786, 2.025], [8.208, 0.618, 0.29], [0.395, 4.109, 5.344], [9.434, 8.265, 4.521], [1.852, 6.709, 7.157], [4.119, 0.007, 7.601], [7.207, 3.224, 4.188], [2.818, 5.522, 7.437], [2.341, 7.693, 9.38], [3.28, 6.531, 4.199], [1.781, 0.4, 7.277], [8.082, 9.043, 4.414], [0.148, 0.365, 3.153], [5.173, 5.721, 6.855], [3.677, 2.113, 5.451], [8.862, 0.113, 6.905], [9.646, 4.866, 6.529], [1.204, 2.861, 5.414], [3.442, 5.34, 5.058], [4.392, 1.565, 3.081], [9.489, 2.64, 2.996], [1.912, 1.44, 8.281], [3.098, 8.537, 0.605], [3.884, 5.44, 6.473], [9.004, 5.895, 4.492], [9.161, 7.028, 3.736]], "H": [[2.427, 9.045, 1.284], [0.834, 4.404, 2.469], [1.75, 1.285, 0.921], [7.792, 2.567, 0.98], [0.323, 3.405, 0.504]], "N": [[6.228, 6.455, 4.254], [5.017, 3.572, 0.846], [6.824, 5.697, 9.198], [5.36, 7.915, 9.425], [1.991, 5.453, 1.476], [6.829, 3.688, 5.439], [4.805, 6.086, 1.544], [5.725, 8.623, 2.418], [9.74, 5.758, 8.777], [5.242, 0.862, 0.532], [8.534, 8.093, 9.3], [5.454, 2.646, 7.888], [6.637, 7.967, 7.225], [5.304, 9.103, 4.958], [8.124, 2.85, 7.983]], "Si": [[5.759, 0.589, 2.244], [5.982, 5.037, 0.845], [4.039, 1.892, 7.204], [4.461, 9.385, 9.361], [8.769, 1.296, 8.431], [8.335, 6.43, 9.629], [4.898, 3.279, 2.609], [8.259, 8.315, 7.615], [4.857, 2.325, 9.475], [1.593, 6.056, 9.714], [5.829, 6.782, 8.24], [6.335, 8.073, 4.018], [3.394, 5.81, 2.485], [4.803, 7.732, 1.283], [5.643, 9.22, 6.63], [9.379, 4.011, 8.113], [6.809, 2.628, 6.868], [6.602, 5.54, 5.565], [2.413, 3.657, 1.456]]}}, "notes_on_the_results": {"known_limit": "A later test found that the cells of amorphous C₆₃Si₁₈N₁₄H₅ at 2.781 g/cm³ (a packing of 91) have partly unmixed. On average, C is 84% of the atoms in a cell's richer half and 37% in the other, where a random mix would give about 71% and 55%. The means over the cells may therefore depend on their size, and needn't be a uniform film's. "}, "run_times": ["melt and quenches on learned NEPs in LAMMPS, and an anneal on PET-MAD-S 1.6, 6 runs (105 to 106 atoms): 5,050 to 8,538 s each on 4 vCPUs (AMD EPYC).", "r²SCAN+rVV10 relaxation in VASP, 5 runs (105 to 106 atoms): 296 to 1,650 s each on 16 vCPUs (AMD EPYC, Intel Xeon).", "r²SCAN response to a field in VASP, 4 runs (105 to 106 atoms): 684 to 1,622 s each on 16 vCPUs (AMD EPYC, Intel Xeon).", "r²SCAN+rVV10 force constants in VASP, 3 runs (105 to 106 atoms): 450 to 606 s each on 16 vCPUs (AMD EPYC, Intel Xeon).", "r²SCAN+rVV10 elastic constants in VASP, 5 runs (105 to 106 atoms): 551 to 756 s each on 16 vCPUs (AMD EPYC, Intel Xeon).", "HSE06 levels in VASP, 4 runs (105 to 106 atoms): 67 to 118 s each on 16 vCPUs (AMD EPYC, Intel Xeon).", "r²SCAN optical spectrum in VASP, 4 runs (105 to 106 atoms): 257 to 342 s each on 16 vCPUs (AMD EPYC).", "r²SCAN+rVV10 force constants in VASP, with no result: 622 s on 16 vCPUs (AMD EPYC)."]}